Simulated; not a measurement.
{"formula": "CsLuZnTe2Se", "space_group": "Cmcm", "property": "electric field gradients and quadrupole couplings", "method": {"name": "r²SCAN+rVV10", "program": "dft", "known_error": "In our tests on 74 crystals, 83 quadrupole couplings of various elements lay typically 10% from the measured ones, and within 25% four times in five, though small ones can be far off."}, "notes": ["The gradients are for atoms at rest. Vzz is the tensor's principal value of largest size. A coupling is the size of eQVzz/h, for the isotope's tabulated quadrupole moment Q (Stone, IAEA, INDC(NDS)-0833, 2021).", "Spin–orbit coupling is left out, which can move the gradients at and beside Lu and Te. In our tests it moved some heavy elements' by next to nothing, and Bi's in Bi₂Se₃ by over half.", "The remaining notes are on the crystal's structure and ground state.", "The gap in r²SCAN+rVV10 is typically 20 to 30% too narrow, by our tests.", "With spin–orbit coupling a gap in r²SCAN+rVV10 is usually too narrow, so it needn't be nearer the real one than the gap without."], "structure": {"cell": {"a": 4.24, "b": 16.427, "c": 11.061}, "sites": [["Cs", "4c", 0, 0.2676, 0.25], ["Lu", "4a", 0, 0, 0], ["Zn", "4c", 0, 0.541, 0.25], ["Te", "8f", 0, 0.3744, 0.5501], ["Se", "4c", 0, 0.9539, 0.25]], "relaxed_in": "r²SCAN+rVV10", "starting_structure": "a calculated one from the Open Quantum Materials Database"}, "values": {"sites": {"Cs": {"Vzz_1e21_V_per_m2": 6.43, "asymmetry": 0.05, "isotope": "133Cs", "quadrupole_coupling_size_MHz": 0.533, "highest_NQR_line_MHz": 0.114}, "Lu": {"Vzz_1e21_V_per_m2": 7.19, "asymmetry": 0.49, "isotope": "175Lu", "quadrupole_coupling_size_MHz": 607, "highest_NQR_line_MHz": 127}, "Zn": {"Vzz_1e21_V_per_m2": -2.67, "asymmetry": 0.06, "Vzz_axis": "along c", "isotope": "67Zn", "quadrupole_coupling_size_MHz": 7.88, "highest_NQR_line_MHz": 2.36}, "Te": {"Vzz_1e21_V_per_m2": 20.1, "asymmetry": 0.08}, "Se": {"Vzz_1e21_V_per_m2": 11.9, "asymmetry": 0.08}}}, "ground_state": {"method": "r²SCAN+rVV10", "program": "dft", "energy_above_hull_meV_per_atom": 9, "magnetic_order": "none"}, "run_times": {"this_property": ["r²SCAN+rVV10 single point with electric field gradients (12 atoms, 120 k-points): 62 s on 4 vCPUs (Intel Xeon)."]}}